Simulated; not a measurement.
{"fragment": "RhCl2", "formula": "RhCl2", "covered_by": "O*, 10 in the cell, or 9.9 a nm²", "face": "Rh(111)", "about": "Part of a network of reactions for the thermal atomic layer deposition of Rh on itself. The slab was cut from the crystal at rev-vdW-DF2's lattice (a = 3.811 Å), and is 6.6 Å thick, with its lowest 50% of atoms held. In rev-vdW-DF2's tests of this slab with Cl, CO and an adatom, a finer k-mesh than the energies' moved an energy of adsorption by up to 0.01 eV (0.6%), a wider cell (where the site was the same) by 0.04 eV (2.1%), and more held layers by 0.06 eV (3.0%), where the percentages are of those energies' mean size. The clean slab has no moment in rev-vdW-DF2, but r²SCAN+rVV10 has a magnetic state that is 3 meV an atom lower, which isn't used.", "method": "Plane-wave PAW DFT in our DFT code. rev-vdW-DF2 made the structures and vibrations, from starts that learned potentials proposed, and r²SCAN+rVV10, optB88-vdW and RPBE are single points on those structures. optB88-vdW is close kin to rev-vdW-DF2, so their agreement shows little. RPBE has no dispersion, so it binds large fragments too weakly, to the slab and to each other. A star marks what is adsorbed. Energies are electronic, with no zero-point energy unless they say so. PET-MAD ran with D3 dispersion. The slab is Rh64, with its lowest 32 atoms held, in a cell of 1.01 nm² by 22.5 Å, with a dipole correction. Its k-mesh is 2×2 shifted for structures and 3×3 shifted for energies, which are extrapolated from a Gaussian smearing of 0.2 eV. Each energy had a search for lower electronic states. rev-vdW-DF2's also tested for a magnet, and the other methods have spin only where it found one. In a bond or a structure the slab's atoms are marked (s) and the layer's (l), and z is from the slab's highest atom under the layer alone. Atoms count as bonded within 1.22 times the sum of their covalent radii plus 0.1 Å, and hollows of different stacking aren't told apart. Wavenumbers are with the slab held still, so by the reduced mass the stretch of a bond to one of its atoms is too low, by up to about half where that atom is much the lighter. The layer is held still too, so the stretch of a heavy atom's bond to one of its light atoms can be several times too low. The layer's copies are spectators, and whatever the equation names is added to them. Every structure has that same count, which stay whole on the slab but are arranged anew, and its energy is taken against the layer alone, as its own search arranged it, which needn't be the lowest way. What is added can squeeze the spectators into the rest of a small cell, which can cost more than on a wide face at this coverage. Only a metal atom that is added, bare or in a complex, may bond to spectators, and not if one of its ligands is their like. Any other bond to one counts as another species, and so as another step. Whether such a layer would form, or last at a process's temperature, isn't tested here.", "the_layer_alone_in_rev-vdW-DF2": {"copies_by_their_bonds": {"O to 3 Rh": 10}}, "known_errors": ["Against 9 binding energies of H, O and small molecules on Ru, Rh and Ir, derived from measurements, the mean absolute error was 0.33 eV (29% of the mean size) in rev-vdW-DF2, 0.49 (43%) in r²SCAN+rVV10, 0.33 (29%) in optB88-vdW and 0.29 (25%) in RPBE. In rev-vdW-DF2, all of them were too strong. RPBE's error is mostly that of NH₃ and two alkanes, which it binds too weakly or not at all. In rev-vdW-DF2, 7 differences between them of over 0.2 eV (0.61 on average) were 25% off, and 100% had the right sign. So rev-vdW-DF2 missed our pass mark (0.2 eV and 25%, with differences under 50% off and 85% right in sign). Trends between faces are barely tested. No measured case had a halogen, a precursor or a large ligand, or was on Mo or a compound.", "In all 26 whole reactions that were checked against tabulated enthalpies (of metal halides, carbonyls and RuO₄), all four methods put the way from the gaseous precursor to the film too far uphill, by a mean 1.6 to 1.9 eV a molecule (47% to 57% of the mean size). Their spread doesn't show this error, and how it's shared among the steps is unknown.", "That check is of clean faces. Among spectators only two values were checked, water's binding among O on Ru and CO's barrier to burning among O on Rh (with 0.44 of a layer, against the measured 0.5), and the mean absolute error was 0.18 eV (20% of the mean size) in rev-vdW-DF2, 0.33 (37%) in r²SCAN+rVV10, 0.18 (21%) in optB88-vdW and 0.27 (30%) in RPBE. These are too few for a pass.", "A lower arrangement may exist. A fragment that is no step's reactant has seldom had such a start.", "Of 161 random states and tops on covered faces, a search twice as long from another seed found one lower by over 0.1 eV for 29 (18%), by 1.12 eV at most, and only a higher one for 25. It found one for 1 of the 2 that had none.", "In 14 random cases with no spin in the narrower cells, VASP's r²SCAN+rVV10 gave the saddles' heights over their two ends within 0.008 eV of this program's on average (1.0% of their mean size), and 0.04 eV at worst."], "search": "The learned potential PET-MAD relaxed 56 starts, and then 32 changes to the lowest. Another learned potential relaxed the lowest again. DFT relaxed 5 of the proposed structures.", "reaction": "Rh(solid) + 2 HCl(g) → RhCl2* + H2(g)", "its_energy_eV": {"covered": {"rev-vdW-DF2": 0.51, "r²SCAN+rVV10": 0.16, "optB88-vdW": 0.36, "RPBE": 1.63, "range": "1.47 eV, 221% of their mean size (0.35 eV without RPBE)", "signs": "agree"}, "clean": {"rev-vdW-DF2": -1.26, "r²SCAN+rVV10": -1.59, "optB88-vdW": -1.37, "RPBE": -0.38}}, "rise_from_the_clean_face_eV": {"rev-vdW-DF2": 1.77, "r²SCAN+rVV10": 1.74, "optB88-vdW": 1.73, "RPBE": 2.02, "range": "0.29 eV, 16% of their mean size (0.04 eV without RPBE)", "signs": "agree"}, "in_rev-vdW-DF2": {"bonded": "Rh to 3 Rh; Cl to 1 Rh (×2); Rh to a spectator's O", "bonded_on_the_clean_face": "Rh to 3 Rh; Cl to 2 Rh; Cl to 1 Rh", "bonds_to_the_slab_Å": {"Rh1–Rh(s)": [2.42, 2.96, 2.98], "Cl2–Rh(s)": [2.53], "Cl3–Rh(s)": [2.4]}, "own_bonds_Å": {"Rh1–Cl2": 2.31, "Rh1–Cl3": 2.36}, "bader_charge_e": 0.03, "bader_charges_e": {"Rh1": 0.68, "Cl2": -0.29, "Cl3": -0.36}, "work_function_eV": {"the_layer_alone": 6.58, "with_it": 6.21}, "wavenumbers_cm-1": "81 102 125 150 169 191 219 272 281", "to_the_nearest_spectators_Å": ["Rh1–O(l) 1.92", "Cl2–O(l) 2.88", "Cl3–O(l) 3.34"], "structure_Å": "Rh1 0.00 0.00 1.96; Cl2 2.19 0.64 2.33; Cl3 -0.81 2.20 2.23; Rh(s) -0.71 -2.03 -0.06; Rh(s) -2.05 0.31 -0.17; Rh(s) 0.54 0.35 -0.36; Rh(s) 3.11 0.39 -0.01; Rh(s) -0.82 2.59 -0.14; O(l) 0.50 -1.80 1.52; O(l) 4.53 -0.44 1.05; O(l) 1.79 3.99 1.13"}, "run_times": ["a search for a fragment's layers with the learned potential PET-MAD (84 atoms): 712 s on 16 vCPUs (AMD EPYC).", "anneals by molecular dynamics, and relaxations with a learned potential, and not DFT (74 atoms): 93 s on one shared H100.", "relaxations with a learned potential, and not DFT, 2 runs (74 to 77 atoms): 1 to 2 s each on one shared H100.", "rev-vdW-DF2 relaxation of a slab in our DFT code, 10 runs (74 to 77 atoms): 32 to 289 s each on 16 vCPUs (AMD EPYC, Intel Xeon).", "rev-vdW-DF2 single point on a slab in our DFT code, with a search for lower electronic states, 3 runs (74 to 77 atoms): 22 to 477 s each on 16 vCPUs (AMD EPYC, Intel Xeon).", "a search for a fragment's poses with the learned potential PET-MAD (67 atoms): 296 s on 16 vCPUs (AMD EPYC).", "a search for a fragment's poses among spectators with the learned potential PET-MAD (77 atoms): 199 s on 16 vCPUs (AMD EPYC).", "r²SCAN+rVV10 single point on a slab in our DFT code, with a search for lower electronic states, 2 runs (74 to 77 atoms): 106 to 239 s each on 16 vCPUs (AMD EPYC, Intel Xeon).", "optB88-vdW single point on a slab in our DFT code, with a search for lower electronic states, 2 runs (74 to 77 atoms): 48 to 52 s each on 16 vCPUs (AMD EPYC).", "RPBE single point on a slab in our DFT code, with a search for lower electronic states, 2 runs (74 to 77 atoms): 29 to 33 s each on 16 vCPUs (AMD EPYC).", "rev-vdW-DF2 force constants of an adsorbate by finite differences in our DFT code (77 atoms): 514 s on 16 vCPUs (Intel Xeon)."]}